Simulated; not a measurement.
{"formula": "Ag2RuO4", "space_group": "Pnma", "property": "refractive index and optical absorption", "method": {"name": "r²SCAN by independent particles, moved to HSE06's gap, without excitons, local fields, phonons or spin–orbit coupling", "program": "dft", "known_error": "We have no test on magnets, and in our tests on 54 other crystals with direct gaps over 1.2 eV, it missed the refractive index measured below the gap by 3% on average."}, "notes": ["The onsets share the error of HSE06's gap. In our one test on a magnet of a 4d or 5d metal HSE06's gap was about 2 eV wider than the measured one, and in 44 magnetic insulators of 3d metals it missed by 0.7 eV on average.", "Coordinates of k are in the reciprocal axes of the conventional cell.", "The remaining notes are on the crystal's structure and ground state.", "r²SCAN can choose the wrong magnetic order, or give one to a crystal that really has none."], "caution": "Some of these results are doubtful; see the notes after them.", "values": {"refractive_index_at_long_wavelengths": 2.83, "electronic_permittivity": 8.01, "refractive_index_at_589_nm": 3.47, "refractive_index_at_589_nm_by_polarisation": {"along a": 3.41, "along b": 3.72, "along c": 3.25}, "birefringence_at_long_wavelengths": 0.214, "birefringence_at_589_nm": 0.475, "abbe_number": null, "onset_of_direct_absorption_at_1_per_μm_eV": 1.77, "onset_above_band_gap_eV": 0.02, "onset_of_direct_absorption_at_10_per_μm_eV": 1.96, "direct_absorption_at_589_nm_per_μm": 8.4, "efficiency_of_an_ideal_solar_cell_0.5_μm_thick_by_direct_absorption_percent": 27.1}, "structure": {"cell": {"a": 7.074, "b": 9.338, "c": 5.492}, "sites": [["Ag", "8d", 0.0372, 0.0764, 0.2237], ["Ru", "4c", 0.2543, 0.25, 0.7527], ["O", "4c", 0.0032, 0.25, 0.9185], ["O", "4c", 0.3531, 0.25, 0.0475], ["O", "8d", 0.2049, 0.0804, 0.6141]], "relaxed_in": "r²SCAN", "starting_structure": "a calculated one from the Open Quantum Materials Database"}, "ground_state": {"method": "r²SCAN", "program": "dft", "energy_above_hull_meV_per_atom": 0, "magnetic_order": "antiferromagnetic"}, "notes_on_the_results": {"notes": ["Every transition is moved up by 1.14 eV, which makes the least direct gap 1.77 eV, as in HSE06. The band gap in HSE06 is 1.75 eV, and without phonons nothing is absorbed between the two.", "The transition across r²SCAN's least direct gap, at a point near k = (0, 0, 0.23), is weak: its Kane energy 2|p|²/m is 0.05 eV, as a mean over polarisations (0.00 along a, 0.14 along b and 0.00 along c). No transition at that point up to 3.0 eV higher has a mean Kane energy of 1 eV.", "The polarisations' onsets lie close together: their spread, from where one reaches 1 per μm to where all do, is 0.05 eV.", "Up to 9 eV, the mean ε₂, smoothed by 0.1 eV, has peaks of 7.7 at 2.4 eV, 6.8 at 2.9 eV, 6.9 at 4.7 eV and 5.3 at 7.2 eV.", "Light of 589 nm lies above the direct gap, so the index there is the real part of a complex one, which we haven't tested and which can change fast with the wavelength. The mean index doesn't rise from 656 nm to 486, where it is 3.44 and 2.77, so it has no Abbe number.", "Sunlight (AM1.5G) offers 21.2 mA/cm² above the band gap of 1.75 eV, of which a film 500 nm thick on a mirror, with no reflection at its front, absorbs 20.4. With only the radiative loss of a perfect absorber with that gap, a film's efficiency would be 27.1%. That is as uncertain as the absorption near the edge.", "The shift exceeds the gap that it corrects, so the strength of the absorption near the edge is uncertain. Where that absorption is strong, the index is uncertain too, even at long wavelengths. In a magnet one shift for all transitions is crude, and those within an ion's own shell, which colour many such crystals, are missing.", "The remaining notes are on the crystal's structure and ground state.", "Without a U, the gap in r²SCAN of a compound with moments on an open d shell can be several times too narrow.", "The ground state leaves out spin–orbit coupling, which is strong on Ru, and can change or remove the moments, and with them the order and any gap."]}, "run_times": {"this_property": ["HSE06 single point with band energies (28 atoms, 24 k-points, bands at 6 k-points, spin-polarised): 2.4 min on 16 vCPUs (Intel Xeon).", "r²SCAN single point with independent-particle optics (28 atoms, 120 k-points, 30-point k-mesh for the optics, 256 bands, k·p interpolation between the k-points, spin-polarised): 2.9 min on 16 vCPUs (Intel Xeon).", "r²SCAN single point with independent-particle optics (28 atoms, 120 k-points, 1 k-point for the optics, 56 empty bands, spin-polarised): 1.7 min on 16 vCPUs (AMD EPYC).", "Together these used 1.9 vCPU-hours."]}}